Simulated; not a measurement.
{"formula": "P2Se", "space_group": "Cm", "property": "electric field gradients and quadrupole couplings", "method": {"name": "r²SCAN+rVV10", "program": "dft", "known_error": "In our tests on 74 crystals, 83 quadrupole couplings of various elements lay typically 10% from the measured ones, and within 25% four times in five, though small ones can be far off."}, "notes": ["The gradients are for atoms at rest. Vzz is the tensor's principal value of largest size. A site's number counts its element's sites in the structure's order."], "caution": "The crystal's structure or ground state is in some doubt; see the notes after the results.", "values": {"sites": {"P1": {"Vzz_1e21_V_per_m2": -9.19, "asymmetry": 0.38, "Vzz_axis": "at 39° to its shortest bond (to P)"}, "P2": {"Vzz_1e21_V_per_m2": -7.87, "asymmetry": 0.04, "Vzz_axis": "at 66° to its shortest bond (to P)"}, "P3": {"Vzz_1e21_V_per_m2": -9.0, "asymmetry": 0.39, "Vzz_axis": "at 40° to its shortest bond (to P)"}, "P4": {"Vzz_1e21_V_per_m2": -7.84, "asymmetry": 0.05, "Vzz_axis": "at 66° to its shortest bond (to P)"}, "Se1": {"Vzz_1e21_V_per_m2": -51.1, "asymmetry": 0.27}, "Se2": {"Vzz_1e21_V_per_m2": -51.6, "asymmetry": 0.27}}}, "structure": {"cell": {"a": 10.537, "b": 3.329, "c": 8.79, "beta": 103.4}, "sites": [["P", "2a", 0, 0, 0], ["P", "2a", 0.1804, 0, 0.9055], ["P", "2a", 0.4257, 0, 0.6462], ["P", "2a", 0.6436, 0, 0.7319], ["Se", "2a", 0.5679, 0, 0.1811], ["Se", "2a", 0.9184, 0, 0.4642]], "relaxed_in": "r²SCAN+rVV10", "starting_structure": "a calculated one from the Alexandria database"}, "ground_state": {"method": "r²SCAN+rVV10", "program": "dft", "energy_above_hull_meV_per_atom": 76, "magnetic_order": "none"}, "notes_on_the_results": {"notes": ["By Löwdin's projections, P1's p orbital along the axis of Vzz holds 1.25 electrons, and the two across it 0.91 each on average; P2's p orbital along the axis of Vzz holds 1.37 electrons, and the two across it 0.96 each on average; P3's p orbital along the axis of Vzz holds 1.25 electrons, and the two across it 0.92 each on average. These counts move charge from anions to cations, so they compare only between sites with like neighbours, and to about 0.03 electron. In our tests such counts followed large changes of a gradient, but not always those of about 10%.", "The remaining notes are on the crystal's structure and ground state.", "At its size, the gap in r²SCAN+rVV10 is typically 20 to 40% too narrow, by our tests, and can be under half the real one."]}, "run_times": {"this_property": ["r²SCAN+rVV10 single point with electric field gradients (6 atoms, 288 k-points): 18 s on 4 vCPUs (AMD EPYC).", "r²SCAN+rVV10 single point (6 atoms, 288 k-points): 26 s on 4 vCPUs (AMD EPYC).", "Together these used 2.9 vCPU-minutes."]}}